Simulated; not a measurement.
{"formula": "InW4Se8", "space_group": "F-43m", "property": "refractive index and optical absorption", "method": {"name": "r²SCAN by independent particles, moved to HSE06's gap, without excitons, local fields, phonons or spin–orbit coupling", "program": "dft", "known_error": "We have no test on magnets, and in our tests on 54 other crystals with direct gaps over 1.2 eV, it missed the refractive index measured below the gap by 3% on average."}, "notes": ["In a magnet one shift for all transitions is crude, and those within an ion's own shell, which colour many such crystals, are missing. Its magnetic order, with its orbitals, has less symmetry than the given structure, and so adds to any difference between polarisations. Domains, or warmth, would average that part out. If p, d or f levels of W form a band edge, spin–orbit coupling mixes them, which can brighten a weak or forbidden transition, though not one that parity forbids.", "Spin–orbit coupling, which is left out, may change the gap and this spectrum.", "The onsets share the error of HSE06's gap. We have no test on such magnets, and in our tests on 44 magnetic insulators of 3d metals HSE06 missed the measured gap by 0.7 eV on average.", "The remaining notes are on the crystal's structure and ground state.", "With spin–orbit coupling a gap in r²SCAN is usually too narrow, so it needn't be nearer the real one than the gap without.", "r²SCAN can choose the wrong magnetic order, or give one to a crystal that really has none."], "caution": "Some of these results are doubtful; see the notes after them.", "values": {"refractive_index_at_long_wavelengths": 3.37, "electronic_permittivity": 11.4, "refractive_index_at_589_nm": 3.94, "abbe_number": null, "onset_of_direct_absorption_at_1_per_μm_eV": 1.09, "onset_above_band_gap_eV": 0.18, "onset_of_direct_absorption_at_10_per_μm_eV": 2.03, "direct_absorption_at_589_nm_per_μm": 12, "efficiency_of_an_ideal_solar_cell_0.5_μm_thick_by_direct_absorption_percent": 16.2}, "structure": {"cell": {"a": 10.37}, "sites": [["In", "4a", 0, 0, 0], ["W", "16e", 0.4015, 0.4015, 0.4015], ["Se", "16e", 0.1413, 0.1413, 0.1413], ["Se", "16e", 0.6349, 0.6349, 0.6349]], "relaxed_in": "r²SCAN", "starting_structure": "a guess, made by putting other elements into a known structure and scaling its cell"}, "ground_state": {"method": "r²SCAN", "program": "dft", "energy_above_hull_meV_per_atom": 100, "magnetic_order": "ferromagnetic", "kind_of_order_is_decided_in_this_method": false}, "notes_on_the_results": {"notes": ["Every transition is moved up by 0.49 eV, which makes the least direct gap 0.99 eV, as in HSE06. The band gap in HSE06 is 0.91 eV, and without a phonon or the flip of a spin nothing is absorbed between the two.", "The transition across r²SCAN's least direct gap, at L, is weak: its Kane energy 2|p|²/m is 0.01 eV, as a mean over polarisations. That is summed over the 2 transitions within about 0.03 eV of the lowest. The first transition at that point whose mean Kane energy is 1 eV or more lies 1.69 eV higher.", "The polarisations' onsets lie close together: their spread, from where one reaches 1 per μm to where all do, is 0.02 eV.", "Up to 8 eV, the mean ε₂, smoothed by 0.1 eV, has 5 peaks, of which the lowest in energy and the most prominent are 2.1 at 1.3 eV, 13 at 3.5 eV, 13 at 4.4 eV and 15 at 6.3 eV.", "Light of 589 nm lies above the direct gap, so the index there is the real part of a complex one, which we haven't tested and which can change fast with the wavelength. The mean index rises by 0.2355 from 656 to 486 nm, for an Abbe number of 12.5, which doesn't count, since the crystal absorbs at or near those wavelengths.", "Sunlight (AM1.5G) offers 52.1 mA/cm² above the band gap of 0.91 eV, of which a film 500 nm thick on a mirror, with no reflection at its front, absorbs 29.0 by direct transitions. With only the radiative loss of a perfect absorber with that gap, a film's efficiency would be 16.2%.", "The order of its spins splits polarisations that the given structure makes alike, so the spread of the onsets is unsure, and the birefringence may owe something to that order.", "HSE06 can hold up moments and open a false gap in a compound of a 4d or 5d metal that is really a metal, as many ruthenates and molybdates are.", "The remaining notes are on the crystal's structure and ground state.", "The magnetic order is undecided, since the lowest states are too close to rank with confidence.", "A distortion to a lower symmetry strains the crystal by up to 1.4% and shifts atoms by up to 0.07 Å, which is averaged out in the structure that is given.", "In r²SCAN, a gap as narrow as this crystal's is often half the real one, or less."]}, "run_times": {"this_property": ["HSE06 single point with band energies (13 atoms, 3×3×3 k-mesh, bands at 3 k-points, spin-polarised): 96 s on 16 vCPUs (Intel Xeon).", "PBEsol+U single point (13 atoms, 2×2×2 k-mesh, spin-polarised): 13 s on 4 vCPUs (Intel Xeon).", "HSE06 single point (13 atoms, 3×3×3 k-mesh, spin-polarised): 34 s on 16 vCPUs (Intel Xeon).", "r²SCAN single point with independent-particle optics (13 atoms, 5×5×5 k-mesh, 172 bands, k·p interpolation between the k-points, spin-polarised): 4.5 min on 4 vCPUs (Intel Xeon).", "r²SCAN single point with independent-particle optics (13 atoms, 5×5×5 k-mesh, 1 k-point for the optics, 39 empty bands, spin-polarised): 3.5 min on 4 vCPUs (Intel Xeon).", "Together these used 67 vCPU-minutes."]}}